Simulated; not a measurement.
{"formula": "Ge0.875Rh0.125Se", "space_group": "Pnma", "property": "random alloy", "of": {"alloy": "Ge1-xRhxSe", "x": 0.125}, "method": {"name": "r²SCAN+rVV10 on a special quasirandom cell of 64 atoms, at 0 K and without the entropy of mixing", "program": "The DFT code, and icet 4.0 for the arrangement", "known_error": "We have no test on such alloys, and in our tests on eight alloys of two metals, the mixing energy missed the measured or fitted one by 17 meV per atom on average, and by 48 in Cu–Au."}, "notes": ["The cell holds only 4 Rh atoms, so it is a rough stand-in for a random alloy.", "The distances are means over each shared site's 3 nearest atoms in the structure that is given, and leave out any bond that the cell has formed since.", "The formation energy is relative to diamond Ge, fcc Rh and trigonal Se."], "caution": "Some of these results are doubtful; see the notes after them.", "structure": {"cell": {"a": 10.069, "b": 3.748, "c": 4.693}, "sites": [[{"Ge": 0.875, "Rh": 0.125}, "4c", 0.1016, 0.25, 0.1353], ["Se", "4c", 0.347, 0.25, 0.9836]], "relaxed_in": "r²SCAN+rVV10", "starting_structure": "one between the relaxed GeSe and RhSe, both begun in the structure of GeSe, which is a measured one from the Crystallography Open Database"}, "values": {"mixing_energy_meV_per_atom": 43.2, "interaction_parameter_eV_per_shared_site": 0.79, "formation_energy_eV_per_atom": -0.181, "net_spin_moment_μB_per_atom": 0.0, "density_g_per_cm3": 5.83, "volume_Å3_per_atom": 22.13, "volume_above_vegards_law_percent": -3.2, "mean_lengths_of_the_given_structures_bonds_Å": {"Ge–Se": 2.56, "Rh–Se": 2.59}}, "ground_state": {"method": "r²SCAN+rVV10", "program": "dft", "energy_above_hull_meV_per_atom": 151}, "notes_on_the_results": {"notes": ["The cell didn't keep the structure that is given, since its layers have bonded to each other (one Rh–Se contact between them has closed from 3.13 to 2.43 Å), so its values are those of a distorted form.", "The cell has no gap in r²SCAN+rVV10, so HSE06 wasn't run.", "RhSe keeps this space group, but differs much from GeSe in its atoms' places or its cell's shape, and the mixing energy and Vegard's law are taken from that form.", "Among measured and predicted phases the hull is of GeSe (R-3m), Rh2Ge3Se3 (R-3) and GeSe2 (I-42d), and lies 108 meV per atom below those end members.", "The mixing energy takes the end members on the cell's own k-points, and would be 43.1 meV per atom with them on their usual meshes. In our tests on small cells of metals, the k-points left errors of up to 4 meV per atom in the mixing energy.", "Neither end member was found to have moments, and the cell was started with parallel spins on Rh. Another cell, which was started without spin, gave a mixing energy of 43.2 meV per atom, at x = 0.125. No other start was tried, so a lower state may exist.", "The cell ended with next to no moment.", "The structure is the supercell's average, in GeSe's symmetry, and the atoms lie up to 0.70 Å from its sites. A learned potential took the relaxation's first steps, and DFT finished it.", "The GeSe on the hull lies 29 meV per atom below a measured form, which is in space group Pnma (COD 1528768)."]}, "run_times": {"this_property": ["r²SCAN+rVV10 single point (8 atoms, 50 k-points, spin-polarised): 8 s on 4 vCPUs (AMD EPYC 9R45).", "r²SCAN+rVV10 relaxation, 2 runs (8 atoms, 9 steps): 18 s (50 k-points) and 29 s (210 k-points) on 4 vCPUs.", "r²SCAN+rVV10 single point with band energies, 2 runs (8 atoms, 60 k-points): 6 s (bands at 11 k-points) and 15 s (bands at 84 k-points) on 4 vCPUs (Intel Xeon).", "The learned potential PET-MAD, first guess at the structure, which DFT may not use (8 atoms): 13 s on 4 vCPUs (Intel Xeon).", "r²SCAN+rVV10 single point, 7 runs (8 atoms): from 15 s (216 k-points, spin-polarised, light settings) to 1.7 min (640 k-points) on 4 vCPUs (Intel Xeon), summing to 4.0 min.", "r²SCAN+rVV10 single point, 3 runs: from 33 s (8 atoms, 640 k-points) to 5.2 min (64 atoms, 80 k-points) on 16 vCPUs, summing to 8.6 min.", "r²SCAN+rVV10 relaxation, 8 runs: from 10 s (8 atoms, 240 k-points, spin-polarised, 9 steps) to 16 min (64 atoms, 36 k-points, spin-polarised, 7 steps) on 16 vCPUs, summing to 38 min.", "r²SCAN+rVV10 relaxation (8 atoms, 108 k-points, 3 steps): 21 s on 4 vCPUs (Intel Xeon).", "r²SCAN+rVV10 single point with band energies, 3 runs: from 7 s (8 atoms, 320 k-points, bands at 290 k-points) to 16 min (64 atoms, 48 k-points, bands at 124 k-points) on 16 vCPUs, summing to 23 min.", "The learned potential PET-OMat, relaxations of the shaken end members, with the choice of their supercell (64 atoms): 22 s on 4 vCPUs (Intel Xeon).", "icet and the learned potential PET-OMat, search for a special quasirandom structure, and its relaxation to start DFT from (64 atoms): 44 s on 4 vCPUs (Intel Xeon).", "r²SCAN+rVV10 relaxation, unconverged, 2 runs (64 atoms, 36 k-points, 6 steps): 3.8 min and 14 min (spin-polarised) on 16 vCPUs (AMD EPYC).", "Together these used 23 vCPU-hours.", "Its runs, timed or not, include those on its pure end members."]}}